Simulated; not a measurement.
{"formula": "La12SnSi5", "space_group": "Immm", "property": "relaxed structure and formation energy", "method": {"name": "r²SCAN", "program": "dft", "known_error": "On alloys and other crystals with few anions or none in our tests, it missed measured formation enthalpies by 0.05 eV per atom and volumes by 1.5% on average. Its competing phases and elements may have used any of our builds. Put on one zero, their energies agreed within 0.13 meV per atom in nine of ten, but about one magnetic run in fifty ended in another state."}, "notes": ["A learned potential took the relaxation's first steps, and DFT finished it. No distortion of lower symmetry was looked for, except any that an order of spins or orbitals brings, so the crystal may be unstable against one.", "The values with spin–orbit coupling rest on a further run, with no atom moved and the spins started along c. All the others leave it out.", "The hull is built from a list of measured and predicted phases of these elements, in the same method. Most of those were relaxed by a learned potential and then loosely by DFT, which in a few left the potential's cell as it was.", "The states at the Fermi level are averaged over about 0.1 eV.", "A label such as La1 counts that element's sites, in the structure's order.", "The formation energy is relative to double hcp La, grey Sn and diamond Si.", "Our list of phases has no other structure of this formula, so none was compared.", "r²SCAN puts grey tin, the reference for Sn, about 0.1 eV per atom too far below white tin, the metal (against the real difference in Mehl et al., arXiv:2010.07168). So a metal's formation energy can be about 0.1 eV too high for each Sn atom, as our fit to measured intermetallics also finds, with a wide scatter. That changes its energy above the hull only where elemental Sn is a competing phase."], "caution": "Some of these results are doubtful; see the notes after them.", "structure": {"cell": {"a": 9.837, "b": 10.24, "c": 10.957}, "sites": [["La", "8l", 0, 0.1989, 0.2725], ["La", "8m", 0.2914, 0, 0.1816], ["La", "8n", 0.2337, 0.3165, 0], ["Sn", "2a", 0, 0, 0], ["Si", "2c", 0.5, 0.5, 0], ["Si", "4h", 0, 0.382, 0.5], ["Si", "4j", 0.5, 0, 0.3909]], "relaxed_in": "r²SCAN", "before_relaxation": {"source": "a calculated one from the Alexandria database", "space_group": "Immm", "cell": {"a": 9.873, "b": 10.191, "c": 10.816}, "sites": [["La", "8l", 0, 0.1995, 0.2695], ["La", "8m", 0.2917, 0, 0.181], ["La", "8n", 0.2323, 0.3178, 0], ["Sn", "2a", 0, 0, 0], ["Si", "2c", 0.5, 0.5, 0], ["Si", "4h", 0, 0.3801, 0.5], ["Si", "4j", 0.5, 0, 0.3895]]}}, "values": {"formation_energy_eV_per_atom": -0.61, "energy_above_hull_meV_per_atom": 21, "cohesive_energy_eV_per_atom": 4.71, "band_gap_eV": 0.0, "states_at_fermi_level_per_eV_per_atom": 0.71, "unenhanced_sommerfeld_coefficient_mJ_per_K2_per_mol_of_atoms": 1.67, "density_g_per_cm3": 5.8, "volume_Å3_per_atom": 30.66, "magnetic_order": "antiferromagnetic", "kind_of_order_is_decided_in_this_method": false, "net_moment_μB_per_formula_unit": 0.0, "formation_energy_with_spin_orbit_eV_per_atom": -0.611, "band_gap_with_spin_orbit_eV": 0.0, "states_at_fermi_level_with_spin_orbit_per_eV_per_atom": 0.71, "dimensions_of_bonding": 3, "is_polar": false, "nearest_neighbours_Å": {"Si–Si": 2.39, "La–Si": 3.08, "La–Sn": 3.49}, "neighbours": {"La1": "3 Si (1 at 3.12, 1 at 3.22 and 1 at 3.57 Å), 1 Sn at 3.61 Å and 9 La at 3.62 to 4.07 Å", "La2": "3 Si (1 at 3.08 and 2 at 3.10 Å), 1 Sn at 3.49 Å and 9 La at 3.66 to 3.98 Å", "La3": "4 Si (2 at 3.20, 1 at 3.22 and 1 at 3.32 Å), 9 La at 3.62 to 3.97 Å and 1 Sn at 3.97 Å", "Sn": "12 La (4 at 3.49, 4 at 3.61 and 4 at 3.97 Å) [icosahedron]", "Si1": "8 La at 3.22 Å [cube]", "Si2 and Si3": "1 Si at 2.39 to 2.42 Å and 8 La at 3.08 to 3.57 Å"}, "lowest_mixture_of_other_formulas": [{"formula": "La5Si3", "space_group": "I4/mcm", "share_of_atoms": 0.444, "formation_energy_eV_per_atom": -0.676, "structure_is_from": "the Materials Project"}, {"formula": "La5SnSi2", "space_group": "I4/mcm", "share_of_atoms": 0.444, "formation_energy_eV_per_atom": -0.744, "structure_is_from": "Alexandria"}, {"formula": "La", "share_of_atoms": 0.111}], "energy_above_that_mixture_meV_per_atom": 21}, "notes_on_the_results": {"notes": ["The relaxed crystal is itself among the listed phases, one from Alexandria.", "The magnetic order is undecided, since the lowest states are too close to rank with confidence. Only some starts reach its moments, and DFT often gives such a metal moments that the real one lacks, so this one's may not be real."]}, "run_times": {"relaxation_and_ground_state": ["The learned potential PET-MAD, first guess at the structure, which DFT may not use (18 atoms): 11 s on 4 vCPUs (AMD EPYC).", "r²SCAN single point (18 atoms, 16 k-points, spin-polarised): 38 s on 4 vCPUs (AMD EPYC).", "r²SCAN single point, 12 runs: from 10 s (18 atoms, 96 k-points, light settings) to 87 s (18 atoms, 192 k-points, spin-polarised) on 16 vCPUs (AMD EPYC), summing to 7.8 min.", "r²SCAN relaxation, 3 runs (18 atoms): from 17 s (72 k-points, 6 steps) to 3.3 min (192 k-points, spin-polarised, 5 steps) on 16 vCPUs (AMD EPYC), summing to 4.6 min.", "r²SCAN single point with band energies (18 atoms, 192 k-points, bands at 90 k-points, spin-polarised): 2.9 min on 16 vCPUs (AMD EPYC).", "r²SCAN single point with density of states (18 atoms, 32 k-points, 256-point k-mesh for the density of states, spin-polarised): 66 s on 16 vCPUs (AMD EPYC).", "r²SCAN+SOC single point with density of states (18 atoms, 32 k-points, 256-point k-mesh for the density of states): 3.8 min on 16 vCPUs (AMD EPYC).", "Together these used 5.5 vCPU-hours."]}}